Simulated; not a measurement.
{"formula": "BaYAlS4", "space_group": "P2_1/m", "property": "relaxed structure and formation energy", "method": {"name": "r²SCAN+rVV10", "program": "dft", "known_error": "On compounds with a large volume per atom in our tests, it missed measured formation enthalpies by 0.06 eV per atom and volumes by 1.7% on average. Its competing phases and elements may have used any of our builds. Put on one zero, their energies agreed within 0.13 meV per atom in nine of ten, but about one magnetic run in fifty ended in another state."}, "notes": ["A learned potential took the relaxation's first steps, and DFT finished it. No distortion of lower symmetry was looked for, except any that an order of spins or orbitals brings, so the crystal may be unstable against one.", "The hull is built from a list of measured and predicted phases of these elements, in the same method. Most of those were relaxed by a learned potential and then loosely by DFT, which in a few left the potential's cell as it was.", "In our tests the cohesive energies of 22 transition metals missed by 0.4 eV per atom on average, and a compound carries its elements' errors in proportion.", "A label such as S1 counts that element's sites, in the structure's order.", "The formation energy is relative to bcc Ba, hcp Y (ferromagnetic in r²SCAN+rVV10, unlike the real metal; the moments lower that metal by about 40 meV per Y atom), fcc Al and orthorhombic S₈.", "Our list of phases has no other structure of this formula, so none was compared.", "The gap in r²SCAN+rVV10 is typically 20 to 30% too narrow, by our tests."], "caution": "Some of these results are doubtful; see the notes after them.", "structure": {"cell": {"a": 6.477, "b": 6.628, "c": 8.39, "beta": 107.9}, "sites": [["Ba", "2e", 0.2446, 0.25, 0.4375], ["Y", "2e", 0.2776, 0.25, 0.9478], ["Al", "2e", 0.7309, 0.25, 0.824], ["S", "2e", 0.9249, 0.25, 0.6473], ["S", "2e", 0.9456, 0.25, 0.0841], ["S", "4f", 0.4935, 0.505, 0.7812]], "relaxed_in": "r²SCAN+rVV10", "before_relaxation": {"source": "a calculated one from the Alexandria database", "space_group": "P2_1/m", "cell": {"a": 6.558, "b": 6.722, "c": 8.46, "beta": 107.5}, "sites": [["Ba", "2e", 0.243, 0.25, 0.4369], ["Y", "2e", 0.2798, 0.25, 0.9488], ["Al", "2e", 0.7356, 0.25, 0.8267], ["S", "2e", 0.9317, 0.25, 0.6518], ["S", "2e", 0.9498, 0.25, 0.0844], ["S", "4f", 0.4985, 0.503, 0.7833]]}}, "values": {"formation_energy_eV_per_atom": -2.073, "energy_above_hull_meV_per_atom": 51, "cohesive_energy_eV_per_atom": 5.3, "band_gap_eV": 2.18, "gap_is_direct": false, "least_direct_gap_eV": 2.38, "density_g_per_cm3": 3.7, "volume_Å3_per_atom": 24.48, "magnetic_order": "none", "dimensions_of_bonding": 3, "is_polar": false, "nearest_neighbours_Å": {"Al–S": 2.2, "Y–S": 2.73, "Ba–S": 3.0}, "neighbours": {"Ba": "8 S at 3.00 to 3.49 Å", "Y": "8 S (6 at 2.73 to 2.83 and 2 at 3.59 Å) and 2 Al at 3.37 and 3.40 Å [1 more S at 4.12 Å]", "Al": "4 S (1 at 2.20, 1 at 2.22 and 2 at 2.24 Å) [AlS₄ tetrahedron, angles 98 to 113°]", "S1": "1 Al at 2.22 Å, 1 Y at 2.83 Å and 3 Ba (1 at 3.10 and 2 at 3.49 Å)", "S2": "1 Al at 2.20 Å, 3 Y (1 at 2.73 and 2 at 3.59 Å) and 1 Ba at 3.00 Å", "S3": "1 Al at 2.24 Å, 2 Y at 2.82 Å and 2 Ba at 3.29 and 3.30 Å"}, "shortest_distances_of_other_pairs_Å": {"Ba–Al": 3.76}, "lowest_mixture_of_other_formulas": [{"formula": "BaAl2S4", "space_group": "Fddd", "share_of_atoms": 0.5, "formation_energy_eV_per_atom": -1.737, "structure_is_from": "OQMD"}, {"formula": "BaY2S4", "space_group": "Pnma", "share_of_atoms": 0.5, "formation_energy_eV_per_atom": -2.511, "structure_is_from": "the Materials Project"}], "energy_above_that_mixture_meV_per_atom": 51}, "notes_on_the_results": {"notes": ["In a separate calculation of its elastic constants at 0 K, a strain lowered the structure's energy, so it came out mechanically unstable. These values are for it undistorted.", "Through its 8 S, Ba shares faces with 2 Y, edges with 4 Ba, 2 Y and 3 Al, and corners with 2 Ba, 4 Y and 2 Al. Through its 8 S, Y shares faces with 2 Ba, edges with 2 Ba, 4 Y and 4 Al, and corners with 4 Ba and 2 Y. Through its 4 S, Al shares edges with 3 Ba and 4 Y, and corners with 2 Ba.", "No moments survive from a start with parallel spins.", "The band gap is indirect, from Γ to the zone-boundary point k = (0.5, 0, 0). The least direct gap lies at the zone-boundary point k = (0.5, 0, 0). Here k is in the reciprocal axes of the conventional cell."]}, "run_times": {"relaxation_and_ground_state": ["The learned potential PET-MAD, first guess at the structure, which DFT may not use (14 atoms): 11 s on 4 vCPUs (Intel Xeon).", "r²SCAN+rVV10 single point (14 atoms, 24 k-points, spin-polarised): 14 s on 4 vCPUs (AMD EPYC).", "r²SCAN+rVV10 single point (14 atoms, 120 k-points): 12 s on 16 vCPUs (AMD EPYC).", "r²SCAN+rVV10 relaxation (14 atoms, 24 k-points, 6 steps): 8 s on 16 vCPUs (AMD EPYC).", "r²SCAN+rVV10 single point with band energies, 2 runs (14 atoms, 30 k-points): 8 s (bands at 21 k-points) and 11 s (bands at 76 k-points) on 16 vCPUs (AMD EPYC).", "Together these used 12 vCPU-minutes."]}}